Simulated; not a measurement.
{"formula": "Rb3LiPa2Te6", "space_group": "C2/m", "property": "magnetic ordering temperature, exchange couplings and magnons", "method": {"name": "r²SCAN linear response, with a classical Monte Carlo", "program": "The DFT code and UppASD 6.0.2", "known_error": "Our tests had too few crystals with such spins to give its error."}, "notes": ["The spins are turned slightly, with all the electrons free to relax, and the energy is mapped on E = −Σ J e·e over pairs of unit vectors, so a positive J favours parallel spins.", "The response is on a k-mesh of 80 points, with 132 empty bands and a smearing of 0.05 eV.", "The Curie–Weiss temperature is much rougher than an ordering temperature, and can have the wrong sign where couplings compete.", "With the same couplings, quantum spins S would have mean-field and Curie–Weiss temperatures (S + 1)/S times as large as these classical ones.", "The remaining notes are on the crystal's structure and ground state.", "Few compounds of Pa have been made, so a missing competing phase is likelier than usual.", "A partly filled 5f shell has several states in r²SCAN, and a calculation can end in one that is up to 0.1 eV per atom above the lowest, with another gap and another ranking of the magnetic orders.", "With moments on an open 5f shell, the gap in r²SCAN+rVV10 was typically one to two thirds of HSE06's in our tests, both without spin–orbit coupling, which may narrow them.", "With spin–orbit coupling a gap in r²SCAN+rVV10 is usually too narrow, so it needn't be nearer the real one than the gap without.", "r²SCAN+rVV10 can choose the wrong magnetic order, or give one to a crystal that really has none."], "caution": "Some of these results are doubtful; see the notes after them.", "values": {"neel_temperature_K": null}, "structure": {"cell": {"a": 7.884, "b": 13.661, "c": 8.777, "beta": 107.33}, "sites": [["Rb", "2a", 0, 0, 0], ["Rb", "4g", 0, 0.338, 0], ["Li", "2d", 0, 0.5, 0.5], ["Pa", "4h", 0, 0.1672, 0.5], ["Te", "4i", 0.2268, 0, 0.6996], ["Te", "8j", 0.2381, 0.3294, 0.7026]], "relaxed_in": "r²SCAN+rVV10", "starting_structure": "a calculated one from the Alexandria database"}, "ground_state": {"method": "r²SCAN+rVV10", "program": "dft", "energy_above_hull_meV_per_atom": 15, "magnetic_order": "antiferromagnetic"}, "notes_on_the_results": {"notes": ["Because of the f moments of Pa, none of the figures below is given as a value.", "In this calculation it is an insulator. Its spins are Pa 1.02 μB, with what they induce around them. Spin–orbit coupling is left out, and the functional describes the f moments of Pa badly, so what follows may be far from the truth.", "The chief couplings in meV, each with the first atom's number of such neighbours and how their spins lie: Pa–Pa −1.69 (2 at 4.55 Å, opposed), −1.70 (1 at 4.57 Å, opposed), +0.03 (6 at 7.89 Å, parallel).", "All of one atom's couplings add up to: Pa +5.36 meV. In such a sum each counts as positive where it favours this order. The model fades them out between 7 and 14 Å, and each sum is of the faded ones, though the chief couplings are given whole. In the model, parallel spins lie 5.2 meV per spin above this order, with the structure held.", "In the model this order is stable against every small turn, so no spiral, canting or other order lies lower.", "In a classical Monte Carlo (UppASD) it orders at 8.0 K, against 21 K in mean field. In one direction its order has next to no stiffness, since its layers or chains are hardly coupled or since couplings cancel, and a lone layer or chain of such spins never quite orders. So the Monte Carlo's figure is only an estimate: the temperature at which the order spreads across the finite sample that was simulated, or across one of its layers. Whether and where the real crystal orders would depend on its anisotropy and on quantum fluctuations, which are left out. The Curie–Weiss temperature is −19 K for these classical spins.", "Magnons, by UppASD's linear spin-wave theory without anisotropy: their band is 11 meV wide, and long waves travel at 5.3 km/s in the fastest direction. The long waves' speed in the slowest direction couldn't be settled.", "In our tests this response put near neighbours' couplings up to about 4 meV too far in favour of the order that it started from. With couplings as weak as these, that can decide whether the order is stable, and raise its temperature and its magnons' energies and speeds.", "The remaining notes are on the crystal's structure and ground state.", "The ground state's moments on protactinium are the spins alone, without the orbital moments that spin–orbit coupling brings. The real moments on protactinium, and their order, may be quite different, or they may vanish."]}, "run_times": {"this_property": ["r²SCAN single point (12 atoms, 40 k-points, spin-polarised, light settings): 64 s on 4 vCPUs (Intel Xeon).", "r²SCAN single point with exchange couplings (12 atoms, 80 k-points, spin-polarised): 7.1 min on 32 vCPUs (Intel Xeon).", "UppASD, classical Heisenberg Monte Carlo temperature scan with the model's ground state and spin waves (2 spins and 52 couplings per cell, supercells of some thousands of spins): 24 s on 16 vCPUs (Intel Xeon).", "Together these used 4.0 vCPU-hours."]}}